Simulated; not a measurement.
{"formula": "Tl6Mn3Br14", "space_group": "P1", "property": "electric field gradients and quadrupole couplings", "method": {"name": "r²SCAN+U+rVV10 (U = 1.7 eV on Mn)", "program": "dft", "known_error": "In our tests on 74 crystals, none a known magnet or with a U, 83 quadrupole couplings lay typically 10% from the measured ones, but small ones can be far off, and in four salts with nearly degenerate d orbitals Fe's Mössbauer splittings were mostly 1.6 to 3 times too large."}, "notes": ["The gradients are for atoms at rest. Vzz is the tensor's principal value of largest size. A coupling is the size of eQVzz/h, for the isotope's tabulated quadrupole moment Q (Stone, IAEA, INDC(NDS)-0833, 2021). A site's number counts its element's sites in the structure's order.", "Spin–orbit coupling is left out, which can move the gradients at and beside Tl. In our tests it moved some heavy elements' by next to nothing, and Bi's in Bi₂Se₃ by over half.", "The gradients are those of the magnetic state, whose order, uneven filling of the orbitals or slight distortion can give a site a gradient or an asymmetry that the structure's symmetry forbids. Where it makes a site's atoms differ, the largest is given. An NQR line leaves out the hyperfine field of that order, which would split it.", "The remaining notes are on the crystal's structure and ground state.", "In our tests on five chlorides and bromides, the gap in r²SCAN with a U was up to 1.5 eV too narrow.", "r²SCAN+U+rVV10 can choose the wrong magnetic order, or give one to a crystal that really has none."], "caution": "Some of these results are doubtful; see the notes after them.", "structure": {"cell": {"a": 6.688, "b": 11.401, "c": 19.169, "alpha": 90.98, "beta": 90.06, "gamma": 90.11}, "sites": [["Tl", "1a", 0, 0, 0], ["Tl", "1a", 0.0042, 0.7264, 0.2808], ["Tl", "1a", 0.0143, 0.3095, 0.2723], ["Tl", "1a", 0.0267, 0.5156, 0.5155], ["Tl", "1a", 0.4638, 0.733, 0.115], ["Tl", "1a", 0.4723, 0.2876, 0.0838], ["Tl", "1a", 0.4799, 0.5526, 0.8807], ["Tl", "1a", 0.4924, 0.2253, 0.6083], ["Tl", "1a", 0.4991, 0.8092, 0.5897], ["Tl", "1a", 0.5192, 0.0219, 0.3613], ["Tl", "1a", 0.9806, 0.8181, 0.7664], ["Tl", "1a", 0.99, 0.2628, 0.7993], ["Mn", "1a", 0.0552, 0.5261, 0.0309], ["Mn", "1a", 0.0906, 0.0198, 0.4973], ["Mn", "1a", 0.5719, 0.0245, 0.8493], ["Mn", "1a", 0.5918, 0.5157, 0.3807], ["Mn", "1a", 0.7276, 0.5233, 0.7046], ["Mn", "1a", 0.736, 0.0232, 0.18], ["Br", "1a", 0.1628, 0.0151, 0.6236], ["Br", "1a", 0.1776, 0.511, 0.1559], ["Br", "1a", 0.1805, 0.3557, 0.9585], ["Br", "1a", 0.1963, 0.7126, 0.9808], ["Br", "1a", 0.1979, 0.0225, 0.8469], ["Br", "1a", 0.2159, 0.5184, 0.3799], ["Br", "1a", 0.2553, 0.8489, 0.4371], ["Br", "1a", 0.2686, 0.1867, 0.4365], ["Br", "1a", 0.4157, 0.5114, 0.5581], ["Br", "1a", 0.4783, 0.0032, 0.0794], ["Br", "1a", 0.4791, 0.8512, 0.2627], ["Br", "1a", 0.4895, 0.6951, 0.7333], ["Br", "1a", 0.4914, 0.1862, 0.2565], ["Br", "1a", 0.4966, 0.3588, 0.7499], ["Br", "1a", 0.6743, 0.5157, 0.2546], ["Br", "1a", 0.682, 0.5297, 0.0342], ["Br", "1a", 0.6855, 0.0348, 0.7233], ["Br", "1a", 0.6898, 0.1957, 0.9224], ["Br", "1a", 0.7041, 0.8388, 0.9013], ["Br", "1a", 0.7137, 0.0249, 0.4927], ["Br", "1a", 0.7683, 0.6868, 0.4385], ["Br", "1a", 0.7826, 0.3514, 0.4405], ["Br", "1a", 0.9269, 0.0204, 0.3063], ["Br", "1a", 0.9303, 0.8379, 0.137], ["Br", "1a", 0.9331, 0.3622, 0.6261], ["Br", "1a", 0.9397, 0.1937, 0.1274], ["Br", "1a", 0.9488, 0.6802, 0.6175], ["Br", "1a", 0.9597, 0.5454, 0.8098]], "relaxed_in": "r²SCAN+U+rVV10 (U = 1.7 eV on Mn)", "starting_structure": "a calculated one from the Alexandria database"}, "values": {"sites": {"Tl1": {"Vzz_1e21_V_per_m2": -6.87, "asymmetry": 0.54}, "Tl2": {"Vzz_1e21_V_per_m2": -10.1, "asymmetry": 0.91}, "Tl3": {"Vzz_1e21_V_per_m2": -8.95, "asymmetry": 0.9}, "Tl4": {"Vzz_1e21_V_per_m2": 9.29, "asymmetry": 1.0}, "Tl5": {"Vzz_1e21_V_per_m2": -7.68, "asymmetry": 0.81}, "Tl6": {"Vzz_1e21_V_per_m2": -8.19, "asymmetry": 0.77}, "Tl7": {"Vzz_1e21_V_per_m2": -7.66, "asymmetry": 0.33}, "Tl8": {"Vzz_1e21_V_per_m2": -9.84, "asymmetry": 0.85}, "Tl9": {"Vzz_1e21_V_per_m2": -12.9, "asymmetry": 0.72}, "Tl10": {"Vzz_1e21_V_per_m2": 11.6, "asymmetry": 0.89}, "Tl11": {"Vzz_1e21_V_per_m2": -7.19, "asymmetry": 0.95}, "Tl12": {"Vzz_1e21_V_per_m2": -7.24, "asymmetry": 0.88}, "Mn1": {"Vzz_1e21_V_per_m2": 0.82, "asymmetry": 0.76, "isotope": "55Mn", "quadrupole_coupling_size_MHz": 6.57, "highest_NQR_line_MHz": 1.81}, "Mn2": {"Vzz_1e21_V_per_m2": -2.02, "asymmetry": 0.56, "isotope": "55Mn", "quadrupole_coupling_size_MHz": 16.1, "highest_NQR_line_MHz": 4.59}, "Mn3": {"Vzz_1e21_V_per_m2": 1.04, "asymmetry": 0.41, "isotope": "55Mn", "quadrupole_coupling_size_MHz": 8.32, "highest_NQR_line_MHz": 2.42}, "Mn4": {"Vzz_1e21_V_per_m2": 2.12, "asymmetry": 0.79, "isotope": "55Mn", "quadrupole_coupling_size_MHz": 16.9, "highest_NQR_line_MHz": 4.64}, "Mn5": {"Vzz_1e21_V_per_m2": 2.39, "asymmetry": 0.43, "isotope": "55Mn", "quadrupole_coupling_size_MHz": 19.1, "highest_NQR_line_MHz": 5.53}, "Mn6": {"Vzz_1e21_V_per_m2": 2.35, "asymmetry": 0.48, "isotope": "55Mn", "quadrupole_coupling_size_MHz": 18.8, "highest_NQR_line_MHz": 5.4}, "Br1": {"Vzz_1e21_V_per_m2": 13.5, "asymmetry": 0.2, "Vzz_axis": "towards a neighbouring Mn", "isotope": "79Br", "quadrupole_coupling_size_MHz": 101, "highest_NQR_line_MHz": 50.7}, "Br2": {"Vzz_1e21_V_per_m2": 12.4, "asymmetry": 0.66, "Vzz_axis": "towards a neighbouring Mn", "isotope": "79Br", "quadrupole_coupling_size_MHz": 92.9, "highest_NQR_line_MHz": 49.7}, "Br3": {"Vzz_1e21_V_per_m2": 12.9, "asymmetry": 0.57, "Vzz_axis": "towards a neighbouring Mn", "isotope": "79Br", "quadrupole_coupling_size_MHz": 96.5, "highest_NQR_line_MHz": 50.8}, "Br4": {"Vzz_1e21_V_per_m2": -10.0, "asymmetry": 0.96, "Vzz_axis": "at 85° to its shortest bond (to Mn)", "isotope": "79Br", "quadrupole_coupling_size_MHz": 74.9, "highest_NQR_line_MHz": 42.8}, "Br5": {"Vzz_1e21_V_per_m2": 10.7, "asymmetry": 0.5, "Vzz_axis": "towards a neighbouring Mn", "isotope": "79Br", "quadrupole_coupling_size_MHz": 79.5, "highest_NQR_line_MHz": 41.4}, "Br6": {"Vzz_1e21_V_per_m2": 19.6, "asymmetry": 0.89, "Vzz_axis": "at 50° to its shortest bond (to Mn)", "isotope": "79Br", "quadrupole_coupling_size_MHz": 146, "highest_NQR_line_MHz": 82.4}, "Br7": {"Vzz_1e21_V_per_m2": -14.4, "asymmetry": 0.16, "Vzz_axis": "at 89° to its shortest bond (to Mn)", "isotope": "79Br", "quadrupole_coupling_size_MHz": 108, "highest_NQR_line_MHz": 54.0}, "Br8": {"Vzz_1e21_V_per_m2": -21.1, "asymmetry": 0.77, "Vzz_axis": "at 89° to its shortest bond (to Mn)", "isotope": "79Br", "quadrupole_coupling_size_MHz": 158, "highest_NQR_line_MHz": 86.2}, "Br9": {"Vzz_1e21_V_per_m2": 37.7, "asymmetry": 0.25, "Vzz_axis": "towards a neighbouring Tl", "isotope": "79Br", "quadrupole_coupling_size_MHz": 282, "highest_NQR_line_MHz": 142}, "Br10": {"Vzz_1e21_V_per_m2": -13.1, "asymmetry": 0.86, "Vzz_axis": "at 88° to its shortest bond (to Mn)", "isotope": "79Br", "quadrupole_coupling_size_MHz": 97.8, "highest_NQR_line_MHz": 54.6}, "Br11": {"Vzz_1e21_V_per_m2": 42.1, "asymmetry": 0.23, "Vzz_axis": "towards a neighbouring Tl", "isotope": "79Br", "quadrupole_coupling_size_MHz": 314, "highest_NQR_line_MHz": 158}, "Br12": {"Vzz_1e21_V_per_m2": -13.2, "asymmetry": 0.98, "isotope": "79Br", "quadrupole_coupling_size_MHz": 98.8, "highest_NQR_line_MHz": 56.8}, "Br13": {"Vzz_1e21_V_per_m2": 27.1, "asymmetry": 0.57, "Vzz_axis": "towards a neighbouring Tl", "isotope": "79Br", "quadrupole_coupling_size_MHz": 202, "highest_NQR_line_MHz": 106}, "Br14": {"Vzz_1e21_V_per_m2": -12.3, "asymmetry": 0.87, "Vzz_axis": "at 84° to its shortest bond (to Mn)", "isotope": "79Br", "quadrupole_coupling_size_MHz": 92.2, "highest_NQR_line_MHz": 51.6}, "Br15": {"Vzz_1e21_V_per_m2": 12.8, "asymmetry": 0.17, "Vzz_axis": "towards a neighbouring Mn", "isotope": "79Br", "quadrupole_coupling_size_MHz": 95.7, "highest_NQR_line_MHz": 48.1}, "Br16": {"Vzz_1e21_V_per_m2": 11.0, "asymmetry": 0.59, "Vzz_axis": "towards a neighbouring Mn", "isotope": "79Br", "quadrupole_coupling_size_MHz": 82.1, "highest_NQR_line_MHz": 43.3}, "Br17": {"Vzz_1e21_V_per_m2": 13.4, "asymmetry": 0.5, "Vzz_axis": "at 15° to its shortest bond (to Mn)", "isotope": "79Br", "quadrupole_coupling_size_MHz": 100, "highest_NQR_line_MHz": 52.2}, "Br18": {"Vzz_1e21_V_per_m2": 12.4, "asymmetry": 0.64, "Vzz_axis": "towards a neighbouring Mn", "isotope": "79Br", "quadrupole_coupling_size_MHz": 92.5, "highest_NQR_line_MHz": 49.3}, "Br19": {"Vzz_1e21_V_per_m2": 10.6, "asymmetry": 0.47, "Vzz_axis": "towards a neighbouring Mn", "isotope": "79Br", "quadrupole_coupling_size_MHz": 78.9, "highest_NQR_line_MHz": 40.9}, "Br20": {"Vzz_1e21_V_per_m2": 23.4, "asymmetry": 0.78, "Vzz_axis": "at 52° to its shortest bond (to Mn)", "isotope": "79Br", "quadrupole_coupling_size_MHz": 175, "highest_NQR_line_MHz": 95.7}, "Br21": {"Vzz_1e21_V_per_m2": -16.3, "asymmetry": 0.48, "Vzz_axis": "at 89° to its shortest bond (to Mn)", "isotope": "79Br", "quadrupole_coupling_size_MHz": 121, "highest_NQR_line_MHz": 63.0}, "Br22": {"Vzz_1e21_V_per_m2": 23.7, "asymmetry": 0.99, "isotope": "79Br", "quadrupole_coupling_size_MHz": 177, "highest_NQR_line_MHz": 102}, "Br23": {"Vzz_1e21_V_per_m2": 13.8, "asymmetry": 0.84, "Vzz_axis": "at 82° to its shortest bond (to Mn)", "isotope": "79Br", "quadrupole_coupling_size_MHz": 103, "highest_NQR_line_MHz": 57.2}, "Br24": {"Vzz_1e21_V_per_m2": 8.37, "asymmetry": 0.57, "Vzz_axis": "at 13° to its shortest bond (to Mn)", "isotope": "79Br", "quadrupole_coupling_size_MHz": 62.5, "highest_NQR_line_MHz": 32.9}, "Br25": {"Vzz_1e21_V_per_m2": 20.3, "asymmetry": 0.87, "Vzz_axis": "at 72° to its shortest bond (to Mn)", "isotope": "79Br", "quadrupole_coupling_size_MHz": 151, "highest_NQR_line_MHz": 84.7}, "Br26": {"Vzz_1e21_V_per_m2": 8.95, "asymmetry": 0.97, "isotope": "79Br", "quadrupole_coupling_size_MHz": 66.8, "highest_NQR_line_MHz": 38.3}, "Br27": {"Vzz_1e21_V_per_m2": 32.6, "asymmetry": 0.47, "Vzz_axis": "towards a neighbouring Tl", "isotope": "79Br", "quadrupole_coupling_size_MHz": 243, "highest_NQR_line_MHz": 126}, "Br28": {"Vzz_1e21_V_per_m2": 11.8, "asymmetry": 0.68, "Vzz_axis": "towards a neighbouring Mn", "isotope": "79Br", "quadrupole_coupling_size_MHz": 88.4, "highest_NQR_line_MHz": 47.5}}}, "ground_state": {"method": "r²SCAN+U+rVV10", "program": "dft", "energy_above_hull_meV_per_atom": 64, "magnetic_order": "ferrimagnetic", "kind_of_order_is_decided_in_this_method": false}, "notes_on_the_results": {"notes": ["By Löwdin's projections, Br11's p orbital along the axis of Vzz holds 1.50 electrons, and the two across it 1.89 each on average; Br27's p orbital along the axis of Vzz holds 1.56 electrons, and the two across it 1.88 each on average; Br9's p orbital along the axis of Vzz holds 1.58 electrons, and the two across it 1.89 each on average. These counts move charge from anions to cations, so they compare only between sites with like neighbours, and to about 0.03 electron. In our tests such counts followed large changes of a gradient, but not always those of about 10%.", "We haven't compared a gradient at Tl1, Tl2, Tl3, Tl4, Tl5, Tl6, Tl7, Tl8, Tl9, Tl10, Tl11 and Tl12 with measurement, so the known error doesn't cover it.", "Where the asymmetry is near 1, Vzz's sign and axis say little.", "The remaining notes are on the crystal's structure and ground state.", "The crystal's relaxation began in space group P3 with 23 atoms in the primitive cell, and didn't keep that symmetry.", "The magnetic order is undecided, since the lowest states are too close to rank with confidence.", "Against the structure on which the magnetic orders were first compared, the lowest one's relaxation strains the crystal by up to 1.7% and shifts atoms by up to 0.76 Å.", "The electrons with a U may settle in several states, and this is the lowest that a search found in this cell.", "The ground state's band edges weren't searched for again with spin–orbit coupling, so its gap with that may be too wide."]}, "run_times": {"this_property": ["r²SCAN+U+rVV10 single point with electric field gradients (92 atoms, 48 k-points, spin-polarised): 24 min on 32 vCPUs (AMD EPYC).", "r²SCAN+U+rVV10 single point (92 atoms, 48 k-points, spin-polarised): 89 min on 32 vCPUs (Intel Xeon).", "Together these used 60 vCPU-hours."]}}